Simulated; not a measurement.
{"formula": "Sr3ZrV2O9", "space_group": "C2", "property": "electric field gradients and quadrupole couplings", "method": {"name": "r²SCAN+U (U = 1 eV on V)", "program": "dft", "known_error": "In our tests on 74 crystals, none a known magnet or with a U, 83 quadrupole couplings lay typically 10% from the measured ones, but small ones can be far off, and in four salts with nearly degenerate d orbitals Fe's Mössbauer splittings were mostly 1.6 to 3 times too large."}, "notes": ["The gradients are for atoms at rest. Vzz is the tensor's principal value of largest size. A coupling is the size of eQVzz/h, for the isotope's tabulated quadrupole moment Q (Stone, IAEA, INDC(NDS)-0833, 2021). A site's number counts its element's sites in the structure's order.", "The gradients are those of the magnetic state, whose order, uneven filling of the orbitals or slight distortion can give a site a gradient or an asymmetry that the structure's symmetry forbids. Where it makes a site's atoms differ, the largest is given. An NQR line leaves out the hyperfine field of that order, which would split it.", "The remaining notes are on the crystal's structure and ground state.", "r²SCAN+U can choose the wrong magnetic order, or give one to a crystal that really has none.", "A U can give moments to a compound with one d electron that really has none, as it does the metal SrVO₃, and VO₂, whose ions really pair.", "With a U, an order of the d orbitals can distort a crystal far more than it really does."], "caution": "Some of these results are doubtful; see the notes after them.", "values": {"sites": {"Sr1": {"Vzz_1e21_V_per_m2": 0.75, "asymmetry": 0.1, "isotope": "87Sr", "quadrupole_coupling_size_MHz": 5.55, "highest_NQR_line_MHz": 0.925}, "Sr2": {"Vzz_1e21_V_per_m2": 1.81, "asymmetry": 0.95, "isotope": "87Sr", "quadrupole_coupling_size_MHz": 13.3, "highest_NQR_line_MHz": 2.05}, "Zr": {"Vzz_1e21_V_per_m2": -2.02, "asymmetry": 0.89, "isotope": "91Zr", "quadrupole_coupling_size_MHz": 8.61, "highest_NQR_line_MHz": 2.32}, "V": {"Vzz_1e21_V_per_m2": 3.0, "asymmetry": 0.98, "isotope": "51V", "quadrupole_coupling_size_MHz": 3.77, "highest_NQR_line_MHz": 0.724}, "O1": {"Vzz_1e21_V_per_m2": 4.68, "asymmetry": 0.14, "isotope": "17O", "quadrupole_coupling_size_MHz": 2.9, "highest_NQR_line_MHz": 0.866}, "O2": {"Vzz_1e21_V_per_m2": 2.14, "asymmetry": 1.0, "isotope": "17O", "quadrupole_coupling_size_MHz": 1.32, "highest_NQR_line_MHz": 0.35}, "O3": {"Vzz_1e21_V_per_m2": 0.97, "asymmetry": 0.51, "isotope": "17O", "quadrupole_coupling_size_MHz": 0.6, "highest_NQR_line_MHz": 0.172}, "O4": {"Vzz_1e21_V_per_m2": 1.85, "asymmetry": 0.46, "isotope": "17O", "quadrupole_coupling_size_MHz": 1.15, "highest_NQR_line_MHz": 0.331}, "O5": {"Vzz_1e21_V_per_m2": 2.36, "asymmetry": 0.4, "isotope": "17O", "quadrupole_coupling_size_MHz": 1.46, "highest_NQR_line_MHz": 0.425}}}, "structure": {"cell": {"a": 9.733, "b": 5.561, "c": 6.856, "beta": 90.95}, "sites": [["Sr", "2a", 0, 0, 0], ["Sr", "4c", 0.1658, 0.4996, 0.327], ["Zr", "2b", 0, 0.9988, 0.5], ["V", "4c", 0.1665, 0.4971, 0.8409], ["O", "2a", 0, 0.5125, 0], ["O", "4c", 0.0868, 0.2521, 0.6805], ["O", "4c", 0.0898, 0.7326, 0.6737], ["O", "4c", 0.1701, 0.9962, 0.3249], ["O", "4c", 0.2499, 0.2827, 0.0049]], "relaxed_in": "r²SCAN+U (U = 1 eV on V)", "starting_structure": "a calculated one from the Alexandria database"}, "ground_state": {"method": "r²SCAN+U", "program": "dft", "energy_above_hull_meV_per_atom": 20, "magnetic_order": "antiferromagnetic"}, "notes_on_the_results": {"notes": ["By Löwdin's projections, V's d orbitals hold 3.16 electrons, and dxy + dx²−y² − (dxz + dyz)/2 − dz² is +0.55, with z along the axis of Vzz. These counts move charge from anions to cations, so they compare only between sites with like neighbours, and to about 0.03 electron. A positive imbalance makes Vzz more positive, but uneven p orbitals, which aren't counted, often outweigh it.", "Where the asymmetry is near 1, Vzz's sign and axis say little.", "The remaining notes are on the crystal's structure and ground state.", "The crystal's relaxation began in space group P-3m1 with 15 atoms in the primitive cell, and didn't keep that symmetry.", "The electrons with a U may settle in several states, and this is the lowest that a search found in this cell."]}, "run_times": {"this_property": ["r²SCAN+U single point with electric field gradients (30 atoms, 120 k-points, spin-polarised): 98 s on 16 vCPUs (AMD EPYC).", "r²SCAN+U single point (30 atoms, 120 k-points, spin-polarised): 2.3 min on 16 vCPUs (AMD EPYC).", "Together these used 63 vCPU-minutes."]}}